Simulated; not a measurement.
{"series": "O between Ru(0001) and NiAl(110)", "what_changes": "its amount", "about": "These values are gathered from the members' own records, and the series may have further members that aren't given here. A pair of members is compared in the methods that have both. The methods disagree on it if two put it in opposite orders, each by more than any stated margin, and it's otherwise too close to tell if one is within that margin. Signs are counted likewise. A percentage is null where the mean size is within the margin. Agreement between methods doesn't show that they're right.", "quantities": [{"quantity": "the specific resistance at 300 K, in fΩ m²", "methods_and_checks": ["Landauer transmission at zero bias between perfect leads, by plane-wave DFT, with every method on one structure. The value is 1/G − (1/G₁ + 1/G₂)/2, where G₁ and G₂ are the ballistic conductances of the two leads alone. A join with foreign atoms is in the lowest form that was found with the conductors' faces free to rearrange, and not as a process would leave it. Leads of one conductor are aligned or twinned, so their clean join has no ordinary grain boundary and little or no resistance, whereas two conductors' has its own. Its values can differ twofold between nearly tied forms, or between repeats. This method missed its lab check. On sharp joins of 27 pairs of elemental metals, the main method differed from the resistances measured in cold, mostly sputtered multilayers by a factor of 1.8 on average, with 16 too high, and several off by over threefold. A magnet counted by a quarter of the sum of its two spins' resistances. Without the 4 pairs that mix most in those samples the mean factor was 1.6. Where two pairs' measurements differ by over 75%, it ordered them rightly 83% of the time. Through a layer of h-BN it was many orders of magnitude under the one measurement, whose transferred sheet may not have been in clean contact. We found no usable measurement for a conducting liner, a residue or a compound's join."], "members": [{"member": "about 3 O atoms per nm²", "note": "It has 2.4 per nm². 13:7 cells of Ru:NiAl, with their closest rows 0° apart and strains of up to 1.1%. From the bottom up, the repeat's layers of atoms around the O are 13 Ru / 6 Al + 6 Ni + 2 O / 7 Al + 7 Ni / 7 Al + 7 Ni, with 2.2, 2.1 and 2.0 Å between their mean heights. The plane there that the fewest bonds between the leads' atoms cross has 83% as many as in the lower crystal, counting a bond as fading from 2.72 to 3.03 Å. Other forms, in r²SCAN: 1.34 (0.00 J/m² higher) and 1.32 (0.06 J/m² higher, and with moments of up to 0.3 μB).", "r²SCAN": 1.34, "PBEsol": 1.32, "LAK": 1.36}, {"member": "about 7.5 O atoms per nm²", "note": "It has 7.3 per nm². 13:7 cells of Ru:NiAl, with their closest rows 0° apart and strains of up to 1.1%. From the bottom up, the repeat's layers of atoms around the O are 13 Ru / 7 Al + 4 Ni + 3 O + 1 Ru / 7 Ni + 4 Al + 2 O (over 0.9 Å) / 1 O / 7 Al + 7 Ni / 7 Al + 7 Ni, with 2.2, 1.9, 1.0, 1.1 and 2.0 Å between their mean heights. The plane there that the fewest bonds between the leads' atoms cross has 72% as many as in the lower crystal, counting a bond as fading from 2.72 to 3.03 Å. Other forms, in r²SCAN: 1.95 (0.01 J/m² higher, and with moments of up to 0.5 μB) and 2.04 (0.05 J/m² higher).", "r²SCAN": 1.86, "PBEsol": 1.83, "LAK": 1.89}, {"member": "about 15 O atoms per nm²", "note": "It has 14.7 per nm². 13:7 cells of Ru:NiAl, with their closest rows 0° apart and strains of up to 1.1%. From the bottom up, the repeat's layers of atoms around the O are 13 Ru / 13 Ru / 6 O + 5 Al + 5 Ni / 6 O + 5 Al + 5 Ni (over 1.7 Å) / 7 Al + 7 Ni (over 1.1 Å) / 7 Al + 7 Ni, with 2.1, 2.2, 1.9, 2.1 and 2.0 Å between their mean heights. The plane there that the fewest bonds between the leads' atoms cross has 54% as many as in the lower crystal, counting a bond as fading from 2.72 to 3.03 Å. r²SCAN's resistance is with spin, and with moments of up to 0.7 μB at or near the join. Without spin the same structure has 2.76 fΩ m² (within 1%). PBEsol and LDA lost those moments, which may be an artefact of r²SCAN, so the value without spin is the one to compare across methods. In PBEsol and LDA: some or all of the moments that the run started with faded. The largest moment between the leads is 0.7 μB in r²SCAN, 0.0 μB in PBEsol and 0.0 μB in LDA. Other forms, in r²SCAN: 2.66 (0.02 J/m² higher) and 2.8 (0.04 J/m² higher).", "r²SCAN": 2.78, "PBEsol": 2.71, "LDA": 2.7}], "agreement": {"margin": 0.02, "all methods": {"on_each_member's_sign": {"agree": 3, "disagree": 0}, "on_each_pair's_order": {"agree": 3, "disagree": 0}}, "PBEsol against r²SCAN": {"on_each_member's_sign": {"agree": 3, "disagree": 0}, "on_each_pair's_order": {"agree": 3, "disagree": 0}, "mean_difference": -0.04, "mean_absolute_difference_as_percent_of_the_mean_size": 2.0, "mean_absolute_difference_in_changes_between_members_as_percent_of_their_mean_size": 3.5}, "LAK against r²SCAN": {"on_each_member's_sign": {"agree": 2, "disagree": 0}, "on_each_pair's_order": {"agree": 1, "disagree": 0}, "mean_difference": 0.025, "mean_absolute_difference_as_percent_of_the_mean_size": 1.6, "mean_absolute_difference_in_changes_between_members_as_percent_of_their_mean_size": 1.9}}}, {"quantity": "the least work of separation that was found, with the foreign atoms free to take either face, in J/m²", "methods_and_checks": ["Plane-wave DFT, at 0 K, with the other methods as single points. A join with foreign atoms is in the lowest form that was found with the conductors' faces free to rearrange, and not as a process would leave it. Leads of one conductor are aligned or twinned, so their clean join has no ordinary grain boundary and little or no resistance, whereas two conductors' has its own. Its values can differ twofold between nearly tied forms, or between repeats. The work of separation is the least that was found for a cut at the join, with the foreign atoms free to take any place on either face, so a fast crack may need more. The leads' atoms only relax after each such move, though that can rebuild a face. None comes from or goes to the bulk on parting, so the faces keep any vacancies of the join. Works of adhesion missed our lab check, on 12 similar pairs, nearly all with Cu. Clean cells at 0 K differed from the measurements, most of which were made hot, by 99% of their size on average (10 too high)."], "members": [{"member": "about 3 O atoms per nm²", "note": "It has 2.4 per nm². 13:7 cells of Ru:NiAl, with their closest rows 0° apart and strains of up to 1.1%. From the bottom up, the repeat's layers of atoms around the O are 13 Ru / 6 Al + 6 Ni + 2 O / 7 Al + 7 Ni / 7 Al + 7 Ni, with 2.2, 2.1 and 2.0 Å between their mean heights. The plane there that the fewest bonds between the leads' atoms cross has 83% as many as in the lower crystal, counting a bond as fading from 2.72 to 3.03 Å. On parting, 1 Al of the leads moved by over 1 Å (up to 1.8), and the work includes whatever that rebuilding gains.", "r²SCAN": 3.02, "PBEsol": 3.11, "RPBE": 2.35}, {"member": "about 7.5 O atoms per nm²", "note": "It has 7.3 per nm². 13:7 cells of Ru:NiAl, with their closest rows 0° apart and strains of up to 1.1%. From the bottom up, the repeat's layers of atoms around the O are 13 Ru / 7 Al + 4 Ni + 3 O + 1 Ru / 7 Ni + 4 Al + 2 O (over 0.9 Å) / 1 O / 7 Al + 7 Ni / 7 Al + 7 Ni, with 2.2, 1.9, 1.0, 1.1 and 2.0 Å between their mean heights. The plane there that the fewest bonds between the leads' atoms cross has 72% as many as in the lower crystal, counting a bond as fading from 2.72 to 3.03 Å. On parting, 3 Al of the leads moved by over 1 Å (up to 3.3), and the work includes whatever that rebuilding gains.", "r²SCAN": 2.75, "PBEsol": 2.89, "RPBE": 2.08}, {"member": "about 15 O atoms per nm²", "note": "It has 14.7 per nm². 13:7 cells of Ru:NiAl, with their closest rows 0° apart and strains of up to 1.1%. From the bottom up, the repeat's layers of atoms around the O are 13 Ru / 13 Ru / 6 O + 5 Al + 5 Ni / 6 O + 5 Al + 5 Ni (over 1.7 Å) / 7 Al + 7 Ni (over 1.1 Å) / 7 Al + 7 Ni, with 2.1, 2.2, 1.9, 2.1 and 2.0 Å between their mean heights. The plane there that the fewest bonds between the leads' atoms cross has 54% as many as in the lower crystal, counting a bond as fading from 2.72 to 3.03 Å. On parting, 3 Al of the leads moved by over 1 Å (up to 2.5), and the work includes whatever that rebuilding gains.", "r²SCAN": 2.22, "PBEsol": 2.39, "RPBE": 1.48}], "agreement": {"margin": 0.05, "all methods": {"on_each_member's_sign": {"agree": 3, "disagree": 0}, "on_each_pair's_order": {"agree": 3, "disagree": 0}}, "PBEsol against r²SCAN": {"on_each_member's_sign": {"agree": 3, "disagree": 0}, "on_each_pair's_order": {"agree": 3, "disagree": 0}, "mean_difference": 0.133, "mean_absolute_difference_as_percent_of_the_mean_size": 5.0, "mean_absolute_difference_in_changes_between_members_as_percent_of_their_mean_size": 10.0}, "RPBE against r²SCAN": {"on_each_member's_sign": {"agree": 3, "disagree": 0}, "on_each_pair's_order": {"agree": 3, "disagree": 0}, "mean_difference": -0.693, "mean_absolute_difference_as_percent_of_the_mean_size": 26.0, "mean_absolute_difference_in_changes_between_members_as_percent_of_their_mean_size": 8.8}}}]}